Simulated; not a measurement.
{"formula": "Tl3ZrF7", "space_group": "R3m", "property": "elastic stiffness", "method": {"name": "r²SCAN, from the stresses under strains of about 1% with the atoms relaxed, at 0 K", "program": "dft", "known_error": "In our tests of r²SCAN on semiconductors and insulators without moments, the bulk modulus was typically 6% from the measured one (167 crystals), and the shear modulus 4%, mostly too high (57)."}, "notes": ["The constants are the independent ones, in Voigt's notation, with x along a and y in the plane of a and b.", "The first three moduli are a polycrystal's, as Hill's means of Reuss's and Voigt's bounds, and they give the sound speeds and the Debye temperature. The hydrostatic bulk modulus is a single crystal's, in the limit of zero pressure. The minimum conductivity is Cahill's estimate of what vibrations alone would carry in the same solid fully disordered, at high temperature, and isn't the crystal's.", "An elastically stable crystal can still have unstable vibrations.", "The values leave out spin–orbit coupling.", "The remaining notes are on the crystal's structure and ground state.", "The gap of a halide in r²SCAN is typically 25 to 35% too narrow, by our tests.", "With spin–orbit coupling a gap in r²SCAN is usually too narrow, so it needn't be nearer the real one than the gap without."], "caution": "Some of these results are doubtful; see the notes after them.", "values": {"bulk_modulus_GPa": 31.5, "shear_modulus_GPa": 9.6, "young_modulus_GPa": 26.2, "poisson_ratio": 0.36, "elastically_stable": true, "elastic_constants_GPa": {"C11": 51.5, "C12": 23.6, "C13": 18.5, "C33": 59.8, "C44": 5.0, "C14": 2.6}, "density_g_per_cm3": 6.69, "hydrostatic_bulk_modulus_GPa": 31.5, "bulk_modulus_bounds_GPa": [31.5, 31.5], "shear_modulus_bounds_GPa": [7.6, 11.6], "universal_anisotropy_index": 2.6, "bulk_over_shear_modulus": 3.28, "young_moduli_along_x_y_z_GPa": [36.1, 36.1, 50.7], "linear_compressibilities_along_x_y_z_per_TPa": [10.8, 10.8, 10.0], "longitudinal_sound_speed_km_per_s": 2.58, "transverse_sound_speed_km_per_s": 1.2, "mean_sound_speed_km_per_s": 1.35, "debye_temperature_K": 151, "minimum_lattice_thermal_conductivity_W_per_m_K": 0.39}, "structure": {"cell": {"a": 8.098, "c": 10.98}, "sites": [["Tl", "9b", 0.1566, 0.8434, 0], ["Zr", "3a", 0, 0, 0.6276], ["F", "3a", 0, 0, 0.4326], ["F", "9b", 0.1135, 0.8865, 0.7455], ["F", "9b", 0.1901, 0.8099, 0.2421]], "relaxed_in": "r²SCAN", "starting_structure": "a calculated one from the Alexandria database"}, "ground_state": {"method": "r²SCAN", "program": "dft", "energy_above_hull_meV_per_atom": 5, "magnetic_order": "none"}, "notes_on_the_results": {"notes": ["The crystal is so anisotropic that its polycrystal's shear modulus, and what follows from that, is only a rough guide."]}, "run_times": {"this_property": ["r²SCAN relaxation in a fixed cell for the elastic constants, 4 runs (11 atoms, 108 k-points): from 12 s (5 steps) to 25 s (6 steps) on 16 vCPUs (Intel Xeon), summing to 78 s.", "r²SCAN relaxation in a fixed cell for the elastic constants (11 atoms, 108 k-points, 1 step): 16 s on 4 vCPUs (Intel Xeon).", "Together these used 22 vCPU-minutes."]}}